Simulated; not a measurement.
{"formula": "CeNi5", "space_group": "P6/mmm", "property": "magnetic ground state among collinear orders", "method": {"name": "r²SCAN", "program": "dft", "known_error": "On compounds of Ce, Yb and the actinides in our tests, it told rightly whether a magnet has a net moment or is an antiferromagnet in 29 of 41, and gave moments to 30 of 43 that have no magnetic order."}, "notes": ["The moments are spins alone, and a site's is that within a sphere whose radius is about 0.4 of its atom's shortest bond.", "A label such as Ni1 counts that element's sites, in the structure's order.", "Moments that are too large can reverse the polarisation's sign, as they do in iron.", "r²SCAN leaves the 4f electron of trivalent Ce at the Fermi level, which can make an insulator a metal. A partly filled 4f shell has several states in r²SCAN, and a calculation can end in one that is up to 0.1 eV per atom above the lowest.", "In our tests r²SCAN made most magnetic metals' net moments too large, a few by over half. A weak moment can be several times too large, and even a large one may not be real.", "The moment on Ce is the spin alone, without the orbital moment, which opposes the spin and is usually larger."], "caution": "Some of these results are doubtful; see the notes after them.", "values": {"magnetic_order": "ferrimagnetic", "kind_of_order_is_decided_in_this_method": true, "net_moment_μB_per_formula_unit": 1.13, "magnetisation_T": 0.16, "site_moments_μB": {"Ce": -0.47, "Ni1": 0.34, "Ni2": 0.44}, "spin_polarisation_at_fermi_level_percent": -53, "list_of_orders": [{"order": "the ground state's order (spins opposed in all of the Ce–Ni1 pairs at 2.80 Å)", "energy_meV_per_magnetic_atom": 0}, {"order": "no moments", "energy_meV_per_magnetic_atom": 15.6}]}, "structure": {"cell": {"a": 4.846, "c": 3.949}, "sites": [["Ce", "1a", 0, 0, 0], ["Ni", "2c", "1/3", "2/3", 0], ["Ni", "3g", 0.5, 0, 0.5]], "relaxed_in": "r²SCAN", "starting_structure": "a measured one from the Crystallography Open Database"}, "measured": ["Measurements find no magnetic order (quoted by Hen et al., arXiv:1407.6825, 2014)."], "ground_state": {"method": "r²SCAN", "program": "dft", "energy_above_hull_meV_per_atom": 0}, "notes_on_the_results": {"notes": ["By their coarse meshes of k-points, the list's energies can be several meV off.", "The polarisation is averaged over about 0.1 eV, and is negative since it favours the minority spin.", "Spins are parallel out to 2.42 Å, and opposed in all of the Ce–Ni1 pairs at 2.80 Å and in none of the Ni1–Ni1 pairs at 2.80 Å. DFT often gives a metal weak moments that the real one lacks, so this one's may not be real.", "This is the lowest state found from 17 collinear starts. The list's distances and energies, per Ce or Ni atom, are from rougher runs with fewer k-points, on the structure relaxed from parallel spins. Some spins of a parallel start turned over by themselves, so there is no relaxed parallel state to compare with."]}}